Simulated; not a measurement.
{"property": "hyperfine couplings of a paramagnetic defect, as ESR and ENDOR would see them", "host": "α-Al₂O₃", "formula": "Al2O3", "defect": "C on a site of Al next to Cl on a site of O", "symbol": "C_Al–Cl_O", "charge": 1, "spin_S": "1/2", "method": "Every coupling is calculated by DFT, and not measured, in the plane-wave PAW program VASP 6.6.1 (a patched build), with the tensors as in Szász, Hornos, Marsman and Gali (Phys. Rev. B 88, 075202). Each is under its method's name: the screened hybrid HSE06; DD-PBE0, an unscreened hybrid with a share of 1/ε∞ = 0.322 of exact exchange (with ε∞ from r²SCAN in our DFT code); the meta-GGA r²SCAN; or the GGA PBEsol. With less exact exchange a trapped carrier tends to spread further. The cell has 190 sites, on r²SCAN's lattice from our DFT code, with the Γ point alone, a cutoff of 400 eV and the PAW files Al_GW, C, Cl_GW and O. The starting structure and the spin came from an earlier search over sites, shapes and spins, in r²SCAN and HSE06 in our DFT code. HSE06 relaxed it at that spin, aiming at forces under 0.05 eV/Å. Each method was then made self-consistent at that one structure and spin, from HSE06's orbitals. The contact term includes VASP's perturbative term for the core's polarisation at C and O, which VASP finds with a GGA's potential in every method. It leaves out the frozen core's polarisation at Al and Cl. The calculation is scalar-relativistic, with no spin–orbit coupling, and so has no g shift and no orbital term. It has no vibrations either. Nuclear spins, moments and abundances are from EasySpin's table, after Stone (IAEA INDC(NDS)-0658 and 0650).", "lab_check": "For nuclei other than transition-metal guests' own, the method passed its check against 73 measured couplings of 45 centres: HSE06's median error in a coupling's size was 7%, with 65 within 30%. DD-PBE0's was 7%, r²SCAN's 10% and PBEsol's 19%. HSE06's median error in 16 measured quadrupole couplings' sizes was 8%, and 58 of 71 centres had the point group of their source's model. Signs weren't checked, and many of the measured values were read from abstracts or from others' tables. Another 8 measured centres have no finished calculation.", "known_error": "In tests in HSE06 on a few centres, the largest coupling of the atom with the most spin changed by up to 7% in a cell twice as large (5 centres, in SiC, AlN, Si₃N₄ and HfO₂), by up to 3% with a higher cutoff and finer grids (9 centres), and by under 1% when relaxed further (10). In the first two of those tests, weaker couplings changed by up to 11% and 6%. All of those were at the Γ point. For five more centres in smaller cells of InGaZnO₄, In₂O₃ and ZnO, three of them at a mean-value point, the higher cutoff and finer grids changed none by over 4%. In narrower gaps the spin reaches further, and the errors are larger: for Se⁺ in Si, in PBEsol, 512 sites on a mesh changed the nearest Si's coupling by about 20%, and a weaker one by over a factor of two. Each PAW file was tested on a few small radicals or free ions, against all-electron X2C in PySCF in the same functional, with the coupling's operator by our own code. Each isotope below has VASP's error in a for the worst test with s-like spin, and for the worst with pure p or d spin, whose a comes from polarisation alone, where there was such a test. Those errors are percentages of the all-electron HSE06 value, and a positive one lies on the side away from zero. With p or d spin, much of r²SCAN's and PBEsol's difference from HSE06 in a is this error in the core's treatment, so b and the atoms' spins compare the functionals more fairly. The field gradients weren't tested in that way. Quadrupole couplings of B, Zn, Ga, Ge and In may be somewhat off. Searching 61 defects again, with three times the random moves, found a lower state at 7 of their 183 stable charges (4%).", "definitions": "Couplings are for H = S·A·I, with the state's whole spin S, and include the sign of the isotope's magnetic moment. The isotropic part a is the contact term. The axial part b is half of the dipolar principal value of largest size, so an axial tensor has a + 2b along its axis and a − b across it. At g = 2, 28.0 MHz splits a line by 1 mT. Vzz is the electric field gradient's principal value of largest size, and η is |Vxx − Vyy|/|Vzz|. In the methods other than HSE06, b and Vzz are from the principal values whose axes lie nearest to HSE06's. An atom's spin is the net spin, in electrons, of all the space that is nearer to it than to any other atom, so a vacancy's is shared among its neighbours. The parts by angular momentum are those within its PAW sphere, which misses much of a diffuse orbital and can take in some of a neighbour's. Places are in Å from the defect's middle. They and the axes are in the Cartesian frame of the primitive cell below. A small v is a vacancy.", "notes": ["The quadrupole coupling of Al may be somewhat too small, through its PAW file."], "structure_in_HSE06": {"atoms_as_element_x_y_z_spin": ["Cl 0.55 -1.00 -0.35 0.05", "C -0.55 1.00 0.35 0.69", "O 0.41 1.71 -0.28 0.05", "O -1.71 0.59 -0.33 0.05", "O -0.97 1.57 1.57 0.06", "Al 2.41 -1.11 -1.40 0.00", "Al -0.27 -2.53 1.06 0.00", "Al -0.18 -2.58 -1.81 0.00", "Al -2.74 1.71 0.89 0.00", "O -1.91 2.99 -0.48 0.00", "O 1.37 0.28 1.89 0.01"]}, "spin_on_all_atoms_by_element": {"HSE06": {"Al": 0.04, "C": 0.69, "Cl": 0.05, "O": 0.22}, "DD-PBE0": {"Al": 0.04, "C": 0.7, "Cl": 0.05, "O": 0.21}, "r²SCAN": {"Al": 0.04, "C": 0.7, "Cl": 0.05, "O": 0.21}, "PBEsol": {"Al": 0.05, "C": 0.64, "Cl": 0.06, "O": 0.24}}, "isotopes": {"¹³C": {"I": "1/2", "γ/2π_MHz/T": 10.708, "natural_abundance_percent": 1.07, "tests_on_radicals": {"with s-like spin": {"all_electron_a_in_HSE06_MHz": 288, "VASP's_error_percent": {"HSE06": 1, "r²SCAN": 9, "PBEsol": 5}}, "with pure p spin": {"all_electron_a_in_HSE06_MHz": 83.2, "VASP's_error_percent": {"HSE06": 5, "r²SCAN": 40, "PBEsol": 19}}, "VASP's_error_in_b_in_HSE06_percent": 3}}, "³⁵Cl": {"I": "3/2", "γ/2π_MHz/T": 4.177, "Q_barn": -0.0817, "natural_abundance_percent": 75.78, "tests_on_radicals": {"with s-like spin": {"all_electron_a_in_HSE06_MHz": 75.1, "VASP's_error_percent": {"HSE06": 2, "r²SCAN": -10, "PBEsol": 9}}, "with pure p spin": {"all_electron_a_in_HSE06_MHz": -17.0, "VASP's_error_percent": {"HSE06": -28, "r²SCAN": 82, "PBEsol": -97}}, "VASP's_error_in_b_in_HSE06_percent": 0}}, "¹⁷O": {"I": "5/2", "γ/2π_MHz/T": -5.774, "Q_barn": -0.0256, "natural_abundance_percent": 0.038, "tests_on_radicals": {"with s-like spin": {"all_electron_a_in_HSE06_MHz": -275, "VASP's_error_percent": {"HSE06": 3, "r²SCAN": 15, "PBEsol": 6}}, "with pure p spin": {"all_electron_a_in_HSE06_MHz": -58.8, "VASP's_error_percent": {"HSE06": 5, "r²SCAN": 69, "PBEsol": 19}}, "VASP's_error_in_b_in_HSE06_percent": 2}}, "²⁷Al": {"I": "5/2", "γ/2π_MHz/T": 11.103, "Q_barn": 0.1466, "natural_abundance_percent": 100.0, "tests_on_radicals": {"with s-like spin": {"all_electron_a_in_HSE06_MHz": 640, "VASP's_error_percent": {"HSE06": -1, "r²SCAN": -5, "PBEsol": 0}}, "with pure p spin": {"all_electron_a_in_HSE06_MHz": -118, "VASP's_error_percent": {"HSE06": 4, "r²SCAN": 11, "PBEsol": -4}}, "VASP's_error_in_b_in_HSE06_percent": 0}}}, "about_the_shells": "No symmetry was imposed on the runs. The approximate point group has those of the crystal's operations that keep the nearby atoms within 0.07 Å (0.2 Å in a flexible network, if its bonds match), and the main spins and their couplings within 15%, in HSE06 or on a mesh if one was run. Spins and tensors are averaged over it, since the supercell and its k-point often have less symmetry than the defect. Where they split like nuclei by more than that, the group found is too low. A shell is the nuclei of one element that lie about as far from the defect's middle and whose principal values match within about 5% of the largest, by symmetry or by chance. Its values are their mean, and its place, neighbours and axis are those of one of them. Only the defect's own atoms, those with the most spin and the most strongly coupled are given, and none that lies nearly as close to the defect's image in the next cell. The values are for one frozen structure, whose spin can be gathered on fewer atoms than ESR finds. A real centre that hops or tunnels between like distortions shows their average, and one on another of the host's sites may differ.", "approximate_point_group": "C1", "shells": [{"nucleus": "¹³C", "count": 1, "role": "the defect's own and the one with the most spin in HSE06", "place_Å": "-0.55 1.00 0.35", "neighbours": "3 O at 1.35 to 1.41 Å", "spin_on_each_atom": {"HSE06": 0.689, "DD-PBE0": 0.699, "r²SCAN": 0.697, "PBEsol": 0.643}, "spin_in_its_sphere_in_HSE06": {"s": 0.091, "p": 0.395}, "isotropic_a_MHz": {"HSE06": 607, "DD-PBE0": 620, "r²SCAN": 660, "PBEsol": 544}, "core's_part_of_a_in_HSE06_MHz": -79.8, "axial_b_MHz": {"HSE06": 78.2, "DD-PBE0": 79.3, "r²SCAN": 80.9, "PBEsol": 72.1}, "principal_values_in_HSE06_MHz": [763, 529, 528], "axis_of_b_in_HSE06": "-0.44 0.85 -0.28"}, {"nucleus": "³⁵Cl", "count": 1, "role": "the defect's own", "place_Å": "0.55 -1.00 -0.35", "from_the_nearest_atom_with_the_most_spin_Å": 2.39, "neighbours": "3 Al at 2.13 to 2.27 Å and 1 C at 2.39 Å", "spin_on_each_atom": {"HSE06": 0.052, "DD-PBE0": 0.051, "r²SCAN": 0.052, "PBEsol": 0.059}, "spin_in_its_sphere_in_HSE06": {"s": 0.007, "p": 0.022, "d": 0.01}, "isotropic_a_MHz": {"HSE06": 63.7, "DD-PBE0": 64.4, "r²SCAN": 65.5, "PBEsol": 60.8}, "axial_b_MHz": {"HSE06": 6.22, "DD-PBE0": 6.07, "r²SCAN": 6.14, "PBEsol": 6.97}, "principal_values_in_HSE06_MHz": [76.1, 57.5, 57.4], "axis_of_b_in_HSE06": "-0.41 0.87 0.28", "quadrupole_coupling_eQVzz/h_MHz": {"HSE06": 11.1, "DD-PBE0": 11.1, "r²SCAN": 10.7, "PBEsol": 10.9}, "η_in_HSE06": 0.94}, {"nucleus": "¹⁷O", "count": 1, "place_Å": "-0.97 1.57 1.57", "from_the_nearest_atom_with_the_most_spin_Å": 1.41, "neighbours": "1 C at 1.41 Å and 3 Al at 1.90 to 2.17 Å", "spin_on_each_atom": {"HSE06": 0.058, "DD-PBE0": 0.057, "r²SCAN": 0.056, "PBEsol": 0.062}, "spin_in_its_sphere_in_HSE06": {"s": 0.003, "p": 0.035}, "isotropic_a_MHz": {"HSE06": -31.3, "DD-PBE0": -31.8, "r²SCAN": -37.8, "PBEsol": -27.7}, "core's_part_of_a_in_HSE06_MHz": 6.53, "axial_b_MHz": {"HSE06": -11.5, "DD-PBE0": -11.6, "r²SCAN": -11.6, "PBEsol": -11.1}, "principal_values_in_HSE06_MHz": [-54.4, -21.0, -18.6], "axis_of_b_in_HSE06": "-0.49 0.87 -0.01", "quadrupole_coupling_eQVzz/h_MHz": {"HSE06": -7.88, "DD-PBE0": -7.95, "r²SCAN": -7.87, "PBEsol": -7.44}, "η_in_HSE06": 0.38}, {"nucleus": "¹⁷O", "count": 1, "place_Å": "0.41 1.71 -0.28", "from_the_nearest_atom_with_the_most_spin_Å": 1.35, "neighbours": "1 C at 1.35 Å and 2 Al at 1.87 to 2.17 Å", "spin_on_each_atom": {"HSE06": 0.053, "DD-PBE0": 0.052, "r²SCAN": 0.05, "PBEsol": 0.057}, "spin_in_its_sphere_in_HSE06": {"s": 0.002, "p": 0.03}, "isotropic_a_MHz": {"HSE06": -24.1, "DD-PBE0": -24.6, "r²SCAN": -30.6, "PBEsol": -20.1}, "core's_part_of_a_in_HSE06_MHz": 5.68, "axial_b_MHz": {"HSE06": -10.6, "DD-PBE0": -10.7, "r²SCAN": -10.7, "PBEsol": -10.2}, "principal_values_in_HSE06_MHz": [-45.4, -14.2, -12.8], "axis_of_b_in_HSE06": "-0.21 0.92 -0.34", "quadrupole_coupling_eQVzz/h_MHz": {"HSE06": -8.82, "DD-PBE0": -8.92, "r²SCAN": -8.81, "PBEsol": -8.27}, "η_in_HSE06": 0.6}, {"nucleus": "¹⁷O", "count": 1, "place_Å": "-1.71 0.59 -0.33", "from_the_nearest_atom_with_the_most_spin_Å": 1.4, "neighbours": "1 C at 1.40 Å and 3 Al at 1.95 to 2.18 Å", "spin_on_each_atom": {"HSE06": 0.049, "DD-PBE0": 0.048, "r²SCAN": 0.046, "PBEsol": 0.053}, "spin_in_its_sphere_in_HSE06": {"s": 0.003, "p": 0.027}, "isotropic_a_MHz": {"HSE06": -24.5, "DD-PBE0": -24.9, "r²SCAN": -30.2, "PBEsol": -20.3}, "core's_part_of_a_in_HSE06_MHz": 5.2, "axial_b_MHz": {"HSE06": -9.92, "DD-PBE0": -9.93, "r²SCAN": -10.0, "PBEsol": -9.63}, "principal_values_in_HSE06_MHz": [-44.3, -15.7, -13.4], "axis_of_b_in_HSE06": "-0.60 0.70 -0.39", "quadrupole_coupling_eQVzz/h_MHz": {"HSE06": -9.21, "DD-PBE0": -9.29, "r²SCAN": -9.21, "PBEsol": -8.68}, "η_in_HSE06": 0.23}, {"nucleus": "²⁷Al", "count": 1, "place_Å": "-0.25 3.10 -1.33", "from_the_nearest_atom_with_the_most_spin_Å": 2.71, "neighbours": "6 O at 1.83 to 1.97 Å", "spin_on_each_atom": {"HSE06": 0.01, "DD-PBE0": 0.01, "r²SCAN": 0.01, "PBEsol": 0.012}, "spin_in_its_sphere_in_HSE06": {"s": 0.004, "p": 0.005, "d": 0.002}, "isotropic_a_MHz": {"HSE06": 38.1, "DD-PBE0": 36.6, "r²SCAN": 39.4, "PBEsol": 45.3}, "axial_b_MHz": {"HSE06": 2.48, "DD-PBE0": 2.44, "r²SCAN": 2.46, "PBEsol": 2.57}, "principal_values_in_HSE06_MHz": [43.1, 35.8, 35.4], "axis_of_b_in_HSE06": "-0.36 0.70 -0.62", "quadrupole_coupling_eQVzz/h_MHz": {"HSE06": 2.14, "DD-PBE0": 2.15, "r²SCAN": 2.04, "PBEsol": 2.08}, "η_in_HSE06": 0.64}, {"nucleus": "²⁷Al", "count": 1, "place_Å": "-2.58 1.71 -1.79", "from_the_nearest_atom_with_the_most_spin_Å": 3.03, "neighbours": "6 O at 1.81 to 2.04 Å", "spin_on_each_atom": {"HSE06": 0.007, "DD-PBE0": 0.007, "r²SCAN": 0.008, "PBEsol": 0.009}, "spin_in_its_sphere_in_HSE06": {"s": 0.002, "p": 0.003, "d": 0.001}, "isotropic_a_MHz": {"HSE06": 18.7, "DD-PBE0": 17.6, "r²SCAN": 19.8, "PBEsol": 24.5}, "axial_b_MHz": {"HSE06": 1.76, "DD-PBE0": 1.72, "r²SCAN": 1.77, "PBEsol": 1.89}, "principal_values_in_HSE06_MHz": [22.2, 17.0, 16.8], "axis_of_b_in_HSE06": "0.46 -0.49 0.75", "quadrupole_coupling_eQVzz/h_MHz": {"HSE06": 3.78, "DD-PBE0": 3.83, "r²SCAN": 3.6, "PBEsol": 3.58}, "η_in_HSE06": 0.25}, {"nucleus": "²⁷Al", "count": 1, "place_Å": "-0.14 0.15 2.99", "from_the_nearest_atom_with_the_most_spin_Å": 2.8, "neighbours": "6 O at 1.85 to 2.17 Å", "spin_on_each_atom": {"HSE06": 0.003, "DD-PBE0": 0.003, "r²SCAN": 0.003, "PBEsol": 0.004}, "spin_in_its_sphere_in_HSE06": {"s": 0.001, "p": 0.001}, "isotropic_a_MHz": {"HSE06": 11.7, "DD-PBE0": 11.1, "r²SCAN": 12.2, "PBEsol": 14.8}, "axial_b_MHz": {"HSE06": 1.21, "DD-PBE0": 1.2, "r²SCAN": 1.21, "PBEsol": 1.29}, "principal_values_in_HSE06_MHz": [14.1, 10.6, 10.3], "axis_of_b_in_HSE06": "0.19 -0.37 0.91", "quadrupole_coupling_eQVzz/h_MHz": {"HSE06": 6.81, "DD-PBE0": 6.85, "r²SCAN": 6.55, "PBEsol": 6.61}, "η_in_HSE06": 0.35}], "agreement_between_methods": {"about": "Each is against HSE06. The overlap is 1 − Σ|s − s′|/Σ(|s| + |s′|) over all atoms, and is 1 where their spins are the same. The counts and the mean are over the shells above that have a principal value of 5 MHz or more in HSE06, and the mean is of the changes' sizes, in the principal value whose axis lies nearest to that of HSE06's largest.", "DD-PBE0": {"overlap_of_the_atoms'_spins": 0.99, "shells_with_the_same_sign_of_a": "8 of 8", "same_strongest_shell": true, "mean_change_in_the_largest_principal_value_percent": 2}, "r²SCAN": {"overlap_of_the_atoms'_spins": 0.99, "shells_with_the_same_sign_of_a": "8 of 8", "same_strongest_shell": true, "mean_change_in_the_largest_principal_value_percent": 8}, "PBEsol": {"overlap_of_the_atoms'_spins": 0.95, "shells_with_the_same_sign_of_a": "8 of 8", "same_strongest_shell": true, "mean_change_in_the_largest_principal_value_percent": 14}}, "host_crystal": {"space_group": "R-3c", "primitive_cell_Å": ["-4.7596 0.0000 0.0000", "2.3798 -4.1219 0.0000", "-2.3798 1.3740 4.3321"], "supercell_matrix": [[-2, -3, -1], [0, 2, -1], [3, 0, -1]], "nearest_image_Å": 12.7}, "run_times": ["a rough start in PBEsol or PBEsol+U, an HSE06 relaxation, and the couplings in HSE06 and then in the three other methods, in VASP (190 atoms): 4,188 s on 16 vCPUs (Intel Xeon)."]}